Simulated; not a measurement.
{"formula": "RbAgMnBr6", "space_group": "P312", "property": "relaxed structure and formation energy", "method": {"name": "r²SCAN+U+rVV10 (U = 1.7 eV on Mn)", "program": "dft", "known_error": "On oxides and halides with a U in our tests, it missed measured formation enthalpies by 0.03 eV per atom and volumes by 2% on average. Its competing phases and elements may have used any of our builds. Put on one zero, their energies agreed within 0.13 meV per atom in nine of ten, but about one magnetic run in fifty ended in another state."}, "notes": ["A learned potential took the relaxation's first steps, and DFT finished it. No distortion of lower symmetry was looked for, except any that an order of spins or orbitals brings, so the crystal may be unstable against one.", "The hull is built from a list of measured and predicted phases of these elements, in the same method. Most of those were relaxed by a learned potential and then loosely by DFT, which in a few left the potential's cell as it was.", "The energies of the metals with a U, and of O₂, F₂ and Cl₂, each have a shift that is fitted to measured formation enthalpies.", "The formation energy is relative to bcc Rb, fcc Ag, Mn's fitted energy and solid Br₂.", "Our list of phases has no other structure of this formula, so none was compared.", "r²SCAN+U+rVV10 can choose the wrong magnetic order, or give one to a crystal that really has none."], "caution": "Some of these results are doubtful; see the notes after them.", "structure": {"cell": {"a": 6.858, "c": 7.447}, "sites": [["Rb", "1a", 0, 0, 0], ["Ag", "1d", "1/3", "2/3", 0.5], ["Mn", "1f", "2/3", "1/3", 0.5], ["Br", "6l", 0.3774, 0.0034, 0.7081]], "relaxed_in": "r²SCAN+U+rVV10 (U = 1.7 eV on Mn)", "before_relaxation": {"source": "a calculated one from the Alexandria database", "space_group": "P312", "cell": {"a": 7.116, "c": 7.402}, "sites": [["Rb", "1a", 0, 0, 0], ["Ag", "1d", "1/3", "2/3", 0.5], ["Mn", "1f", "2/3", "1/3", 0.5], ["Br", "6l", 0.3958, 0.0413, 0.6953]]}}, "values": {"formation_energy_eV_per_atom": -0.892, "energy_above_hull_meV_per_atom": 109, "band_gap_eV": 0.09, "gap_is_direct": false, "least_direct_gap_eV": 0.18, "density_g_per_cm3": 3.98, "volume_Å3_per_atom": 33.71, "magnetic_order": "ferrimagnetic", "kind_of_order_is_decided_in_this_method": false, "net_moment_μB_per_formula_unit": 3.0, "dimensions_of_bonding": 3, "is_polar": false, "nearest_neighbours_Å": {"Mn–Br": 2.64, "Ag–Br": 2.67, "Rb–Br": 3.37}, "neighbours": {"Rb": "6 Br at 3.37 Å [RbBr₆ octahedron, angles 83 to 98°]", "Ag": "6 Br at 2.67 Å [AgBr₆ octahedron, angles 83 to 99°]", "Mn": "6 Br at 2.64 Å [MnBr₆ octahedron, angles 84 to 99°]", "Br": "1 Mn at 2.64 Å, 1 Ag at 2.67 Å (Mn–Br–Ag 96°) and 1 Rb at 3.37 Å"}, "shortest_distances_of_other_pairs_Å": {"Ag–Mn": 3.96}, "lowest_mixture_of_other_formulas": [{"formula": "RbAgBr3", "space_group": "Pm-3m", "share_of_atoms": 0.556, "formation_energy_eV_per_atom": -1.045, "structure_is_by_analogy": true}, {"formula": "MnBr2", "space_group": "P-3m1", "share_of_atoms": 0.333, "formation_energy_eV_per_atom": -1.26}, {"formula": "Br2", "share_of_atoms": 0.111}], "energy_above_that_mixture_meV_per_atom": 109}, "notes_on_the_results": {"notes": ["Through its 6 Br, Ag shares edges with 3 Mn. Through its 6 Br, Mn shares edges with 3 Ag. That count leaves out Rb.", "The magnetic order is undecided, since the lowest states are too close to rank with confidence.", "Occupations of the d shells' natural orbitals, out of 1 for each spin, with U = 1.7 eV on Mn: Mn, majority 1.00 × 3, 0.96 × 2 and minority 0.12 × 2, 0.03 × 3.", "The electrons with a U may settle in several states, and this is the lowest that a search found in this cell.", "The band gap is indirect, from a point near k = (0, 0, 0.11) to a point near k = (0.67, −0.33, 0.22). Both edges of the gap belong to the majority spin. The least direct gap within one spin lies at a point near k = (0.34, 0.33, 0.01). Here k is in the reciprocal axes of the conventional cell.", "The crystal has moments on Ag, which has no U, and in our tests on such compounds so narrow a gap in r²SCAN+U+rVV10 was typically a seventh of HSE06's."]}, "run_times": {"relaxation_and_ground_state": ["The learned potential PET-OMat, first guess at the structure, which DFT may not use (9 atoms): 10 s on 4 vCPUs (AMD EPYC).", "r²SCAN+U+rVV10 single point, 10 runs (9 atoms, spin-polarised): from 15 s (3×3×3 k-mesh, light settings) to 76 s (150 k-points) on 4 vCPUs (Intel Xeon), summing to 6.7 min.", "r²SCAN+U+rVV10 single point, 6 runs (spin-polarised): from 7 s to 26 s (both of those: 18 atoms, 32 k-points, light settings) on 16 vCPUs, summing to 92 s.", "r²SCAN+U+rVV10 search for the lowest filling of the orbitals, 2 runs (9 atoms, spin-polarised, light settings): 31 s (12 k-points) and 38 s (2×2×2 k-mesh) on 4 vCPUs (Intel Xeon).", "r²SCAN+U+rVV10 relaxation (9 atoms, 4×4×4 k-mesh, spin-polarised, 9 steps): 20 s on 16 vCPUs (AMD EPYC).", "r²SCAN+U+rVV10 single point (9 atoms, 4×4×4 k-mesh, spin-polarised, light settings): 64 s on 4 vCPUs (Intel Xeon).", "r²SCAN+U+rVV10 single point with band energies, 3 runs (9 atoms, 150 k-points, spin-polarised): from 12 s (bands at 41 k-points) to 24 s (bands at 42 k-points) on 16 vCPUs, summing to 59 s.", "Together these used 82 vCPU-minutes."]}}